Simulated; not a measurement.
{"formula": "SbSI", "space_group": "Pnma", "property": "an insulator's gap by self-consistent GW, with excitons in the screening", "method": {"name": "QSGW with the vertex, starting from the crystal as relaxed in r²SCAN+rVV10", "program": "VASP 6.6.1; our DFT code", "as_run": ["QSGW with the vertex, by VASP on top of our DFT code's G₀W₀, on the structure that r²SCAN+rVV10 relaxed in our DFT code, without spin–orbit coupling or phonons. Starting from HSE06, the levels and orbitals are iterated in both G and the screening, first plainly and then with the attraction between electrons and holes in the screening."], "by_quantity": ["band gap, least direct gap: QSGW with the vertex"], "in_general": "Quasiparticle self-consistent GW, with a vertex that adds the attraction between electrons and holes to its screening, and so removes most of plain QSGW's excess. A like method missed measured gaps by 0.3 eV on average over 101 crystals (Großmann and colleagues, 2025). Spin–orbit coupling and phonons, which both narrow gaps, are left out. Our DFT code calculates the first step and VASP the further cycles. Our own scripts extrapolate the first step in plane waves and k-points, add the cycles' change, corrected for their coarse mesh, and interpolate onto denser bands."}, "notes": ["QSGW with the vertex, by VASP on top of our DFT code's G₀W₀, on the structure that r²SCAN+rVV10 relaxed in our DFT code, without spin–orbit coupling or phonons. Starting from HSE06, the levels and orbitals are iterated in both G and the screening, first plainly and then with the attraction between electrons and holes in the screening.", "The attraction between electrons and holes makes the electrons screen more strongly, and that is what narrows the gap.", "Spin–orbit coupling on I and Sb can narrow the gap by tenths of an eV or more where their p or d states form a band edge, above all a degenerate one."], "caution": "Some of these results are doubtful; see the notes after them.", "values": {"band_gap_by_QSGW_with_the_vertex_in_eV": 2.54, "least_direct_gap_by_QSGW_with_the_vertex_in_eV": 2.66}, "structure": {"cell": {"a": 8.633, "b": 4.087, "c": 10.227}, "sites": [["Sb", "4c", 0.1176, 0.25, 0.1238], ["S", "4c", 0.346, 0.25, 0.4548], ["I", "4c", 0.0088, 0.25, 0.6731]], "relaxed_in": "r²SCAN+rVV10", "starting_structure": "a measured one from the Crystallography Open Database"}, "notes_on_the_results": {"notes": ["Band gap by QSGW with the vertex: 2.54 eV, indirect, from a point near k = (0, 0.2, 0) to a point near k = (0.3, 0, 0.44). The least direct gap is 2.66 eV, at a point near k = (0.25, 0, 0.38). Here k is in the reciprocal axes of the conventional cell.", "Between the two edge states HSE06 gives a gap of 2.26 eV, one step of GW from it gives 2.59, QSGW gives 2.71 and QSGW with the vertex gives 2.54."], "on_the_method": {"caveats": ["The vertex's step is from 6 k-points, with 36 filled bands and 46 empty ones. The numerical error is about ±0.19 eV, its largest part from interpolating between the mesh's k-points."], "uncertainty_of_the_calculation": {"band gap": "0.19 eV"}}}, "run_times": {"this_calculation": ["Our DFT code, G₀W₀@HSE06 quasiparticle energies with their ground state (12 atoms, 8 k-points, 895 bands, 100 eV screening cutoff): 3.1 h on 4 vCPUs (AMD EPYC).", "Our DFT code, G₀W₀@HSE06 quasiparticle energies with their ground state (12 atoms, 20 k-points, 895 bands, 100 eV screening cutoff): 33 min on 16 vCPUs (AMD EPYC).", "Our DFT code, G₀W₀@r²SCAN quasiparticle energies with their ground state, 3 runs (12 atoms, 2 k-points): from 2.1 min (895 bands, 100 eV screening cutoff) to 15 min (1,825 bands, 165 eV screening cutoff) on 4 vCPUs, summing to 21 min.", "Our DFT code, G₀W₀@r²SCAN quasiparticle energies with their ground state (12 atoms, 2 k-points, 3,523 bands, 260 eV screening cutoff): 41 min on 16 vCPUs (AMD EPYC).", "Our DFT code, r²SCAN+rVV10 single point with band energies, 2 runs (12 atoms, 36 k-points): 11 s (bands at 8 k-points) and 12 s (bands at 2 k-points) on 4 vCPUs (AMD EPYC)."]}}